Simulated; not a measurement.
{"series": "HfO2 with n Sc on cation sites and n V on cation sites, in a cell of 32 formula units, stress-free", "what_changes": "the number n", "about": "These values are gathered from the members' own records, and the series may have further members that aren't given here. A pair of members is compared in the methods that have both. The methods disagree on it if two put it in opposite orders, each by more than any stated margin, and it's otherwise too close to tell if one is within that margin. Signs are counted likewise. A percentage is null where the mean size is within the margin. Agreement between methods doesn't show that they're right.", "quantities": [{"quantity": "the monoclinic (P2₁/c) phase's energy over the polar phase's, in meV per formula unit", "methods_and_checks": ["DFT, from structures that the learned potential PET-MAD proposed. Each semilocal functional has its own relaxations, and any other method is a single point on those of r²SCAN+rVV10. The nearest checks against measurements follow, for r²SCAN+rVV10. The tetragonal phase's energy over the monoclinic's at 0 K, against the heats of that change in hot HfO2 and ZrO2: 28% too high on 2 values (mark 30%); the change is 98% off. This missed our marks. Whether the dopants with which one lab found a high remanent polarisation (Y, La, Sr, Ba, Nd, Sm and Er) favour polar over monoclinic HfO2, at 6.25%, more than those with a low one (Al, Ga, In, Mg, Co and Ni): 42 of 42 pairs go the right way. This met our marks. The order within either group wasn't tested. Which way HfO2's phases move with more Y, Sr, Ba, Mg or Ce, against experiment: 5 of 6 go the right way. This met our marks. The wrong one is Mg's."], "members": [{"member": "n = 0 (Hf32O64)", "r²SCAN+rVV10": -44.2, "r²SCAN": -61.7, "PBEsol": -60.8, "LDA": -49.6, "HSE06": -69.3, "RPA@r²SCAN": -45.1}, {"member": "n = 1 (Hf30ScVO64)", "r²SCAN+rVV10": -42.2, "r²SCAN": -57.7, "PBEsol": -58.9, "LDA": -50.3, "HSE06": -62.4}, {"member": "n = 2 (Hf28Sc2V2O64)", "r²SCAN+rVV10": -42.6, "r²SCAN": -56.2, "PBEsol": -58.0, "LDA": -48.8, "HSE06": -62.8}, {"member": "n = 3 (Hf26Sc3V3O64)", "r²SCAN+rVV10": -33.1, "r²SCAN": -46.9, "PBEsol": -46.9, "LDA": -40.1, "HSE06": -54.6}], "agreement": {"margin": 2.0, "all methods": {"on_each_member's_sign": {"agree": 4, "disagree": 0}, "on_each_pair's_order": {"agree": 3, "disagree": 0, "too_close_to_tell": 3}}, "r²SCAN against r²SCAN+rVV10": {"on_each_member's_sign": {"agree": 4, "disagree": 0}, "on_each_pair's_order": {"agree": 3, "disagree": 0, "too_close_to_tell": 3}, "mean_difference": -15.1, "mean_absolute_difference_as_percent_of_the_mean_size": 37.3, "mean_absolute_difference_in_changes_between_members_as_percent_of_their_mean_size": 39.8}, "PBEsol against r²SCAN+rVV10": {"on_each_member's_sign": {"agree": 4, "disagree": 0}, "on_each_pair's_order": {"agree": 3, "disagree": 0, "too_close_to_tell": 3}, "mean_difference": -15.6, "mean_absolute_difference_as_percent_of_the_mean_size": 38.6, "mean_absolute_difference_in_changes_between_members_as_percent_of_their_mean_size": 29.4}, "LDA against r²SCAN+rVV10": {"on_each_member's_sign": {"agree": 4, "disagree": 0}, "on_each_pair's_order": {"agree": 3, "disagree": 0, "too_close_to_tell": 3}, "mean_difference": -6.67, "mean_absolute_difference_as_percent_of_the_mean_size": 16.5, "mean_absolute_difference_in_changes_between_members_as_percent_of_their_mean_size": 26.4}, "HSE06 against r²SCAN+rVV10": {"on_each_member's_sign": {"agree": 4, "disagree": 0}, "on_each_pair's_order": {"agree": 3, "disagree": 0, "too_close_to_tell": 3}, "mean_difference": -21.7, "mean_absolute_difference_as_percent_of_the_mean_size": 53.7, "mean_absolute_difference_in_changes_between_members_as_percent_of_their_mean_size": 47.5}}}, {"quantity": "the tetragonal (P4₂/nmc) phase's energy over the polar phase's, in meV per formula unit", "methods_and_checks": ["DFT, from structures that the learned potential PET-MAD proposed. Each semilocal functional has its own relaxations, and any other method is a single point on those of r²SCAN+rVV10. The nearest checks against measurements follow, for r²SCAN+rVV10. The tetragonal phase's energy over the monoclinic's at 0 K, against the heats of that change in hot HfO2 and ZrO2: 28% too high on 2 values (mark 30%); the change is 98% off. This missed our marks. Whether the dopants with which one lab found a high remanent polarisation (Y, La, Sr, Ba, Nd, Sm and Er) favour polar over monoclinic HfO2, at 6.25%, more than those with a low one (Al, Ga, In, Mg, Co and Ni): 42 of 42 pairs go the right way. This met our marks. The order within either group wasn't tested. Which way HfO2's phases move with more Y, Sr, Ba, Mg or Ce, against experiment: 5 of 6 go the right way. This met our marks. The wrong one is Mg's."], "members": [{"member": "n = 0 (Hf32O64)", "r²SCAN+rVV10": 81.3, "r²SCAN": 82.7, "PBEsol": 75.3, "LDA": 68.3, "HSE06": 77.2, "RPA@r²SCAN": 74.4}, {"member": "n = 1 (Hf30ScVO64)", "note": "Its own record lists a doubt. Of the Hf and Zr that could have eight bonds in the tetragonal cell, fewer keep them in r²SCAN (37%) than in r²SCAN+rVV10 (93%). So that cell has distorted there, and part of the difference between the functionals is one of structure.", "r²SCAN+rVV10": 45.8, "PBEsol": 43.3, "LDA": 38.1, "HSE06": 38.5}, {"member": "n = 2 (Hf28Sc2V2O64)", "note": "Its own record lists a doubt. The cell that is listed as tetragonal is so only on average. It has distorted with the cell's own period, and only 57% of the Hf and Zr that could have eight bonds keep them. An undistorted tetragonal phase would lie higher.", "r²SCAN+rVV10": 6.1, "r²SCAN": 7.2, "PBEsol": 7.3, "LDA": 9.5, "HSE06": -2.4}, {"member": "n = 3 (Hf26Sc3V3O64)", "note": "Its own record lists a doubt. The cell that is listed as tetragonal is so only on average. It has distorted with the cell's own period, and only 58% of the Hf and Zr that could have eight bonds keep them. An undistorted tetragonal phase would lie higher.", "r²SCAN+rVV10": -4.6, "r²SCAN": -4.6, "PBEsol": -1.1, "LDA": -0.8, "HSE06": -14.8}]}, {"quantity": "the polar phase's gap, in eV", "methods_and_checks": ["DFT, from structures that the learned potential PET-MAD proposed. Each semilocal functional has its own relaxations, and any other method is a single point on those of r²SCAN+rVV10. The gap counts a defect's level. The nearest checks against measurements follow. The HSE06 gap, against a film of Hf0.5Zr0.5O2: 6% too high on 1 value (mark 10%). This met our marks."], "members": [{"member": "n = 0 (Hf32O64)", "r²SCAN+rVV10": 4.98, "r²SCAN": 4.98, "PBEsol": 4.38, "LDA": 4.37, "HSE06": 6.14, "G₀W₀@r²SCAN": 6.47}, {"member": "n = 1 (Hf30ScVO64)", "r²SCAN+rVV10": 1.87, "r²SCAN": 1.95, "PBEsol": 1.61, "LDA": 1.55, "HSE06": 3.02}, {"member": "n = 2 (Hf28Sc2V2O64)", "r²SCAN+rVV10": 1.98, "r²SCAN": 2.11, "PBEsol": 1.67, "LDA": 1.67, "HSE06": 3.13}, {"member": "n = 3 (Hf26Sc3V3O64)", "r²SCAN+rVV10": 1.86, "r²SCAN": 1.9, "PBEsol": 1.67, "LDA": 1.63, "HSE06": 2.98}], "agreement": {"margin": 0.03, "all methods": {"on_each_member's_sign": {"agree": 4, "disagree": 0}, "on_each_pair's_order": {"agree": 4, "disagree": 1, "too_close_to_tell": 1}}, "r²SCAN against r²SCAN+rVV10": {"on_each_member's_sign": {"agree": 4, "disagree": 0}, "on_each_pair's_order": {"agree": 5, "disagree": 0, "too_close_to_tell": 1}, "mean_difference": 0.0625, "mean_absolute_difference_as_percent_of_the_mean_size": 2.3, "mean_absolute_difference_in_changes_between_members_as_percent_of_their_mean_size": 4.5}, "PBEsol against r²SCAN+rVV10": {"on_each_member's_sign": {"agree": 4, "disagree": 0}, "on_each_pair's_order": {"agree": 4, "disagree": 0, "too_close_to_tell": 2}, "mean_difference": -0.34, "mean_absolute_difference_as_percent_of_the_mean_size": 12.7, "mean_absolute_difference_in_changes_between_members_as_percent_of_their_mean_size": 13.5}, "LDA against r²SCAN+rVV10": {"on_each_member's_sign": {"agree": 4, "disagree": 0}, "on_each_pair's_order": {"agree": 5, "disagree": 0, "too_close_to_tell": 1}, "mean_difference": -0.368, "mean_absolute_difference_as_percent_of_the_mean_size": 13.8, "mean_absolute_difference_in_changes_between_members_as_percent_of_their_mean_size": 12.1}, "HSE06 against r²SCAN+rVV10": {"on_each_member's_sign": {"agree": 4, "disagree": 0}, "on_each_pair's_order": {"agree": 5, "disagree": 0, "too_close_to_tell": 1}, "mean_difference": 1.14, "mean_absolute_difference_as_percent_of_the_mean_size": 42.8, "mean_absolute_difference_in_changes_between_members_as_percent_of_their_mean_size": 1.3}}}, {"quantity": "the barrier to uniform reversal by the tetragonal structure, in meV per formula unit", "methods_and_checks": ["DFT, from structures that the learned potential PET-MAD proposed. Each semilocal functional has its own relaxations, and any other method is a single point on those of r²SCAN+rVV10. A barrier is its top over the starting state, so it leaves out the larger climb from any lower structure on the way. Barriers have no measured values. The nearest checks against measurements follow, for r²SCAN+rVV10. The steepest slope of a uniform reversal's energy against its polarisation, on the route where it's least, against the coercive fields along c of (111) HfO2 films with Ce, Y or Zr: 7.7 times as large on 5 values (mark 50%). This missed our marks. Films switch by nuclei and moving walls."], "members": [{"member": "n = 0 (Hf32O64)", "r²SCAN+rVV10": 85.6, "r²SCAN": 84.6, "PBEsol": 79.8, "LDA": 78.9, "HSE06": 80.2, "RPA@r²SCAN": 83.9}, {"member": "n = 1 (Hf30ScVO64)", "r²SCAN+rVV10": 57.9, "r²SCAN": 61.0, "PBEsol": 55.2, "LDA": 57.1, "HSE06": 49.7}, {"member": "n = 2 (Hf28Sc2V2O64)", "r²SCAN+rVV10": 32.9, "r²SCAN": 29.8, "PBEsol": 33.5, "LDA": 44.1, "HSE06": 24.0}, {"member": "n = 3 (Hf26Sc3V3O64)", "r²SCAN+rVV10": 54.2, "r²SCAN": 55.3, "PBEsol": 54.8, "LDA": 53.9, "HSE06": 49.0}], "agreement": {"margin": 2.0, "all methods": {"on_each_member's_sign": {"agree": 4, "disagree": 0}, "on_each_pair's_order": {"agree": 5, "disagree": 0, "too_close_to_tell": 1}}, "r²SCAN against r²SCAN+rVV10": {"on_each_member's_sign": {"agree": 4, "disagree": 0}, "on_each_pair's_order": {"agree": 6, "disagree": 0}, "mean_difference": 0.025, "mean_absolute_difference_as_percent_of_the_mean_size": 3.6, "mean_absolute_difference_in_changes_between_members_as_percent_of_their_mean_size": 12.8}, "PBEsol against r²SCAN+rVV10": {"on_each_member's_sign": {"agree": 4, "disagree": 0}, "on_each_pair's_order": {"agree": 5, "disagree": 0, "too_close_to_tell": 1}, "mean_difference": -1.82, "mean_absolute_difference_as_percent_of_the_mean_size": 4.2, "mean_absolute_difference_in_changes_between_members_as_percent_of_their_mean_size": 13.9}, "LDA against r²SCAN+rVV10": {"on_each_member's_sign": {"agree": 4, "disagree": 0}, "on_each_pair's_order": {"agree": 6, "disagree": 0}, "mean_difference": 0.85, "mean_absolute_difference_as_percent_of_the_mean_size": 8.2, "mean_absolute_difference_in_changes_between_members_as_percent_of_their_mean_size": 33.5}, "HSE06 against r²SCAN+rVV10": {"on_each_member's_sign": {"agree": 4, "disagree": 0}, "on_each_pair's_order": {"agree": 5, "disagree": 0, "too_close_to_tell": 1}, "mean_difference": -6.92, "mean_absolute_difference_as_percent_of_the_mean_size": 12.0, "mean_absolute_difference_in_changes_between_members_as_percent_of_their_mean_size": 8.6}}}, {"quantity": "the barrier to uniform reversal across the cation planes, in meV per formula unit", "methods_and_checks": ["DFT, from structures that the learned potential PET-MAD proposed. Each semilocal functional has its own relaxations, and any other method is a single point on those of r²SCAN+rVV10. A barrier is its top over the starting state, so it leaves out the larger climb from any lower structure on the way. Barriers have no measured values. The nearest checks against measurements follow, for r²SCAN+rVV10. The steepest slope of a uniform reversal's energy against its polarisation, on the route where it's least, against the coercive fields along c of (111) HfO2 films with Ce, Y or Zr: 7.7 times as large on 5 values (mark 50%). This missed our marks. Films switch by nuclei and moving walls."], "members": [{"member": "n = 0 (Hf32O64)", "r²SCAN+rVV10": 167.7, "r²SCAN": 182.0, "PBEsol": 170.5, "LDA": 166.2, "HSE06": 200.1, "RPA@r²SCAN": 180.2}, {"member": "n = 1 (Hf30ScVO64)", "r²SCAN+rVV10": 157.4, "r²SCAN": 173.1, "PBEsol": 158.7, "LDA": 152.2, "HSE06": 191.4}, {"member": "n = 2 (Hf28Sc2V2O64)", "r²SCAN+rVV10": 133.2, "r²SCAN": 151.7, "PBEsol": 133.6, "LDA": 128.7, "HSE06": 168.7}, {"member": "n = 3 (Hf26Sc3V3O64)", "r²SCAN+rVV10": 125.6, "r²SCAN": 143.6, "PBEsol": 126.1, "LDA": 114.7, "HSE06": 161.6}], "agreement": {"margin": 2.0, "all methods": {"on_each_member's_sign": {"agree": 4, "disagree": 0}, "on_each_pair's_order": {"agree": 6, "disagree": 0}}, "r²SCAN against r²SCAN+rVV10": {"on_each_member's_sign": {"agree": 4, "disagree": 0}, "on_each_pair's_order": {"agree": 6, "disagree": 0}, "mean_difference": 16.6, "mean_absolute_difference_as_percent_of_the_mean_size": 11.4, "mean_absolute_difference_in_changes_between_members_as_percent_of_their_mean_size": 9.9}, "PBEsol against r²SCAN+rVV10": {"on_each_member's_sign": {"agree": 4, "disagree": 0}, "on_each_pair's_order": {"agree": 6, "disagree": 0}, "mean_difference": 1.25, "mean_absolute_difference_as_percent_of_the_mean_size": 0.9, "mean_absolute_difference_in_changes_between_members_as_percent_of_their_mean_size": 5.3}, "LDA against r²SCAN+rVV10": {"on_each_member's_sign": {"agree": 4, "disagree": 0}, "on_each_pair's_order": {"agree": 6, "disagree": 0}, "mean_difference": -5.53, "mean_absolute_difference_as_percent_of_the_mean_size": 3.8, "mean_absolute_difference_in_changes_between_members_as_percent_of_their_mean_size": 19.2}, "HSE06 against r²SCAN+rVV10": {"on_each_member's_sign": {"agree": 4, "disagree": 0}, "on_each_pair's_order": {"agree": 6, "disagree": 0}, "mean_difference": 34.5, "mean_absolute_difference_as_percent_of_the_mean_size": 23.6, "mean_absolute_difference_in_changes_between_members_as_percent_of_their_mean_size": 8.2}}}, {"quantity": "the barrier on the lowest free path found, in meV per formula unit", "methods_and_checks": ["DFT, from structures that the learned potential PET-MAD proposed. Each semilocal functional has its own relaxations, and any other method is a single point on those of r²SCAN+rVV10. A barrier is its top over the starting state, so it leaves out the larger climb from any lower structure on the way. On a free path the rows of atoms needn't reverse in step, so its barrier depends on the cell's size. The main method is r²SCAN+rVV10. The other methods have only the saddle that is highest in the main one. Barriers have no measured values. The nearest checks against measurements follow, for r²SCAN+rVV10. The steepest slope of a uniform reversal's energy against its polarisation, on the route where it's least, against the coercive fields along c of (111) HfO2 films with Ce, Y or Zr: 7.7 times as large on 5 values (mark 50%). This missed our marks. Films switch by nuclei and moving walls."], "members": [{"member": "n = 0 (Hf32O64)", "r²SCAN+rVV10": 60.9, "r²SCAN": 65.4, "PBEsol": 60.0, "LDA": 59.7}, {"member": "n = 1 (Hf30ScVO64)", "r²SCAN+rVV10": 52.6, "PBEsol": 49.6, "LDA": 52.0}, {"member": "n = 2 (Hf28Sc2V2O64)", "note": "Its own record lists a doubt. On the free path HSE06 has only a point at the r²SCAN+rVV10 top, and is much lower there. Its own top may lie elsewhere on that path and be higher.", "r²SCAN+rVV10": 27.9, "r²SCAN": 23.9, "PBEsol": 28.2, "LDA": 35.4}, {"member": "n = 3 (Hf26Sc3V3O64)", "note": "Not every route had a reversed state to search towards. Its own record lists a doubt. On the free path HSE06 has only a point at the r²SCAN+rVV10 top, and is much lower there. Its own top may lie elsewhere on that path and be higher.", "r²SCAN+rVV10": 26.7, "r²SCAN": 23.5, "PBEsol": 27.3, "LDA": 30.1, "HSE06": 16.2}]}, {"quantity": "the polarisation that reverses by the tetragonal structure, in μC/cm²", "methods_and_checks": ["DFT, from structures that the learned potential PET-MAD proposed. Each semilocal functional has its own relaxations, and any other method is a single point on those of r²SCAN+rVV10. The nearest checks against measurements follow, for r²SCAN+rVV10. The polarisation by the tetragonal route, against spontaneous ones inferred from Y-doped HfO2 films: 12% off on 3 values (mark 20%). This met our marks. That polarisation, against √3 times the remanent one of (111) HfO2 films with Ce, Y or Zr: 2.1 times as large on 5 values (mark 20%); the changes are 46% off; 2 of 2 go the right way. This missed our marks. A remanent value counts only the part of a film that is polar and switches."], "members": [{"member": "n = 0 (Hf32O64)", "r²SCAN+rVV10": 53.9, "r²SCAN": 52.2, "PBEsol": 54.4, "LDA": 56.9}, {"member": "n = 1 (Hf30ScVO64)", "r²SCAN+rVV10": 50.3, "r²SCAN": 47.7, "PBEsol": 50.8, "LDA": 54.6}, {"member": "n = 2 (Hf28Sc2V2O64)", "r²SCAN+rVV10": 44.9, "r²SCAN": 41.2, "PBEsol": 46.0, "LDA": 52.8}, {"member": "n = 3 (Hf26Sc3V3O64)", "r²SCAN+rVV10": 45.3, "r²SCAN": 42.9, "PBEsol": 45.9, "LDA": 49.4}], "agreement": {"margin": 0.3, "all methods": {"on_each_member's_sign": {"agree": 4, "disagree": 0}, "on_each_pair's_order": {"agree": 5, "disagree": 1}}, "r²SCAN against r²SCAN+rVV10": {"on_each_member's_sign": {"agree": 4, "disagree": 0}, "on_each_pair's_order": {"agree": 6, "disagree": 0}, "mean_difference": -2.6, "mean_absolute_difference_as_percent_of_the_mean_size": 5.3, "mean_absolute_difference_in_changes_between_members_as_percent_of_their_mean_size": 19.4}, "PBEsol against r²SCAN+rVV10": {"on_each_member's_sign": {"agree": 4, "disagree": 0}, "on_each_pair's_order": {"agree": 5, "disagree": 0, "too_close_to_tell": 1}, "mean_difference": 0.675, "mean_absolute_difference_as_percent_of_the_mean_size": 1.4, "mean_absolute_difference_in_changes_between_members_as_percent_of_their_mean_size": 5.9}, "LDA against r²SCAN+rVV10": {"on_each_member's_sign": {"agree": 4, "disagree": 0}, "on_each_pair's_order": {"agree": 5, "disagree": 1}, "mean_difference": 4.83, "mean_absolute_difference_as_percent_of_the_mean_size": 9.9, "mean_absolute_difference_in_changes_between_members_as_percent_of_their_mean_size": 46.6}}}, {"quantity": "the polarisation that reverses across the cation planes, in μC/cm²", "methods_and_checks": ["DFT, from structures that the learned potential PET-MAD proposed. Each semilocal functional has its own relaxations, and any other method is a single point on those of r²SCAN+rVV10. The nearest checks against measurements follow, for r²SCAN+rVV10. The polarisation by the tetragonal route, against spontaneous ones inferred from Y-doped HfO2 films: 12% off on 3 values (mark 20%). This met our marks. That polarisation, against √3 times the remanent one of (111) HfO2 films with Ce, Y or Zr: 2.1 times as large on 5 values (mark 20%); the changes are 46% off; 2 of 2 go the right way. This missed our marks. A remanent value counts only the part of a film that is polar and switches."], "members": [{"member": "n = 0 (Hf32O64)", "r²SCAN+rVV10": 68.2, "r²SCAN": 69.3, "PBEsol": 67.7, "LDA": 67.4}, {"member": "n = 1 (Hf30ScVO64)", "r²SCAN+rVV10": 71.7, "r²SCAN": 73.6, "PBEsol": 71.2, "LDA": 69.9}, {"member": "n = 2 (Hf28Sc2V2O64)", "r²SCAN+rVV10": 78.2, "r²SCAN": 81.3, "PBEsol": 77.4, "LDA": 73.3}, {"member": "n = 3 (Hf26Sc3V3O64)", "r²SCAN+rVV10": 77.0, "r²SCAN": 78.6, "PBEsol": 76.6, "LDA": 75.7}], "agreement": {"margin": 0.3, "all methods": {"on_each_member's_sign": {"agree": 4, "disagree": 0}, "on_each_pair's_order": {"agree": 5, "disagree": 1}}, "r²SCAN against r²SCAN+rVV10": {"on_each_member's_sign": {"agree": 4, "disagree": 0}, "on_each_pair's_order": {"agree": 6, "disagree": 0}, "mean_difference": 1.92, "mean_absolute_difference_as_percent_of_the_mean_size": 2.6, "mean_absolute_difference_in_changes_between_members_as_percent_of_their_mean_size": 17.8}, "PBEsol against r²SCAN+rVV10": {"on_each_member's_sign": {"agree": 4, "disagree": 0}, "on_each_pair's_order": {"agree": 6, "disagree": 0}, "mean_difference": -0.55, "mean_absolute_difference_as_percent_of_the_mean_size": 0.7, "mean_absolute_difference_in_changes_between_members_as_percent_of_their_mean_size": 3.4}, "LDA against r²SCAN+rVV10": {"on_each_member's_sign": {"agree": 4, "disagree": 0}, "on_each_pair's_order": {"agree": 5, "disagree": 1}, "mean_difference": -2.2, "mean_absolute_difference_as_percent_of_the_mean_size": 3.0, "mean_absolute_difference_in_changes_between_members_as_percent_of_their_mean_size": 36.3}}}]}